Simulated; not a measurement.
{"step": "H in the O vacancy → the vacancy + H on a nearby anion, in a cell of charge +1", "site": "a vacancy of O", "place": "5.8 Å into the amorphous HfO₂ from interface 1, amorphous InGa₃Zn₂O₈ under amorphous HfO₂", "stack": "amorphous HfO₂ on amorphous InGa₃Zn₂O₈", "series": ["the reactions of one O vacancy (at O221, a vacancy of O) in a stack of amorphous HfO₂ on amorphous InGa₃Zn₂O₈, by the reagent", "the step H in the O vacancy → the vacancy + H on a nearby anion, in a cell of charge +1, at the O vacancy of amorphous HfO₂ in a stack of amorphous HfO₂ on amorphous InGa₃Zn₂O₈, by its depth at interface 1, amorphous InGa₃Zn₂O₈ under amorphous HfO₂", "H in the O vacancy → the vacancy + H on a nearby anion, in a cell of charge +1, at the vacancy that O221 leaves in a stack of amorphous HfO₂ on amorphous InGa₃Zn₂O₈, and in stacks made from the same glass, by the channel's share of In among In and Ga"], "model": "The clean cell has 260 atoms and is 11.0 × 11.0 Å in the plane. It repeats 14 Å of amorphous InGa₃Zn₂O₈ and 12 Å of amorphous HfO₂, with no vacuum. The periodic stack has 14 Å of amorphous InGa₃Zn₂O₈ and 12 Å of amorphous HfO₂, with two abrupt interfaces and no hydrogen. Both glasses were melted and quenched together, with walls to keep their cations from mixing, on the learned potential NEP89, and then annealed on the learned potential PET-MAD, while a restraint kept the layers from polarising along the normal. This one was chosen from 8 that r²SCAN relaxed, by their energies, gaps, built-in fields and odd coordinations. It was quenched as InGaZnO₄, and Ga then replaced half of the In, evenly in depth and on the sites with fewer neighbours. r²SCAN aged it by keeping whichever of 601 local disturbances lowered it, and relaxed its atoms and its period at a fixed area. The glass rearranged on that replacement, with atoms moving by up to 2.3 Å, so a site may have other neighbours than in the InGaZnO₄ stack. It is one model of many possible local structures.", "method": "Plane-wave PAW DFT in our DFT code, with waves that fade out about a cutoff of 510 eV and end at 561, the one k-point (¼, ¼, ¼) and 0.01 eV of Gaussian smearing. A model of springs sketched routes for this step, with its possible partners and the sides from which they meet. A learned potential followed those, and proposed 4 routes. The meta-GGA r²SCAN took a single point at each one's top, and relaxed the ends of the lowest 2, with all atoms free in a fixed lattice. It ran a climbing-image nudged elastic band of five inner images on 1 of them. The screened hybrid HSE06 then relaxed that route's ends and band again. The values in the double range-separated hybrid HISS are single points on HSE06's structures. A charge's periodic images are removed by this study's own solution of Komsa and Pasquarello's model for layered dielectrics. A band edge is the bulk's in the same functional, lined up by the potential in its layer. Every functional's start, top and end were solved with a search for lower electronic states. This is one step at one site of one model, and another mechanism can be lower. The energies have no vibrations, tunnelling or temperature.", "known_errors": "Against 10 measured activation energies of H₂'s reaction with dangling bonds and of the H's loss, with zero-point terms, HSE06 was 0.35 eV off on average (16% of their size). That missed our marks, but beat predicting no change between like cases. The others' mean misses were: HISS 0.36 eV (17%), r²SCAN 0.39 eV (18%). At the Si and Ge of a channel, its barriers counted from H₂ in the gas were on average 0.33 eV too low (21%), and its energies to free an H atom 0.48 eV too high (18%). Some of the measured barriers count from H₂ dissolved in the oxide, which could move that first error by 0.1 eV (6%) either way. Those are all in Si, SiGe, SiC or SiO₂, and no other material's, passivant's or step's energy was checked. In 162 cases drawn at random, a wider search from another seed found a top over 0.1 eV lower in r²SCAN for 11, by up to 1.05 eV (65% of its barrier). In 124 cases, VASP's r²SCAN barrier on the same structures differed by 0.01 eV on average (0.9%).", "notes": ["In HSE06 and r²SCAN an atom over 5 Å away moves by over 0.4 Å between the ends, so the energies may include a change in the stack itself.", "In HSE06, HISS and r²SCAN the end has two electrons in the stack's own bands, or on atoms further from the site. Its energy then may depend on this thin cell, so no barrier or reaction energy uses it.", "In r²SCAN the top is lower with more unpaired spins than the path had, and has that state's energy, without a relaxation of its own."], "conventions": "The reaction energy is the end's less the start's. Each is this route's own local minimum, with the reactants or the products side by side, and their lowest form can lie well under it. Atoms keep their numbers in the clean stack, but for added ones and the site's own H, which follow those, and z runs across the layers. Each near atom is given in one periodic image, so a bond may cross the cell's edge. An IAO charge is an atom's charge in our DFT code's intrinsic atomic orbitals. This thin cell's gap is wider than the bulk's, so it can hold a carrier on atoms that it would leave in a thick layer.", "bonds_in_HSE06": {"broken": ["Zn49–O98", "Zn60–O109", "Hf164–H261", "Hf167–H261"], "formed": ["Zn49–O215", "Zn60–O213", "O64–Hf173", "O131–H261"]}, "barrier_eV": {"HSE06": 2.62, "HISS": 2.83, "r²SCAN": 2.57}, "agreement_of_the_functionals": {"spread_of_the_barrier": "0.26 eV, or 10% of HSE06's barrier"}, "paths": {"HSE06": {"distance_along_it_angstrom": [0.0, 0.68, 1.32, 2.06, 2.84, 3.81, 4.7], "uncorrected_energy_eV": [0.0, 0.16, 0.84, 2.61, 1.57, 1.06, 0.97], "lengths_angstrom": {"Zn49–O98": [2.23, 2.2, 2.2, 2.2, 2.3, 2.78, 3.07], "Zn49–O215": [3.24, 3.26, 3.27, 3.26, 3.17, 2.6, 2.24], "Zn60–O109": [2.08, 2.05, 2.04, 2.04, 2.08, 2.12, 2.54], "Zn60–O213": [2.92, 2.92, 2.92, 2.92, 2.88, 2.8, 2.18], "O64–Hf173": [2.96, 2.85, 2.8, 2.79, 2.74, 2.6, 2.44], "O131–H261": [3.05, 2.65, 2.11, 1.22, 0.96, 0.97, 0.97], "Hf164–H261": [2.03, 2.06, 2.17, 2.55, 2.93, 3.17, 3.2], "Hf167–H261": [2.15, 2.35, 2.6, 2.91, 3.26, 3.19, 3.19], "Hf176–H261": [2.93, 2.51, 2.26, 2.21, 2.67, 2.76, 2.76]}}, "r²SCAN": {"distance_along_it_angstrom": [0.0, 0.89, 1.85, 2.46, 3.23, 3.96, 3.99], "uncorrected_energy_eV": [0.0, 0.38, 2.55, 1.15, 0.79, 0.72, 0.72], "lengths_angstrom": {"Zn49–O98": [2.21, 2.22, 2.26, 2.32, 2.72, 3.03, 3.04], "Zn49–O215": [3.25, 3.23, 3.2, 3.14, 2.66, 2.25, 2.25], "Zn60–O109": [2.09, 2.08, 2.09, 2.11, 2.17, 2.5, 2.51], "Zn60–O213": [2.89, 2.85, 2.83, 2.81, 2.67, 2.2, 2.2], "O64–Hf173": [2.96, 2.82, 2.79, 2.79, 2.62, 2.48, 2.48], "O131–H261": [3.04, 2.39, 1.28, 0.97, 0.97, 0.97, 0.97], "Hf164–H261": [2.03, 2.12, 2.63, 2.92, 3.15, 3.2, 3.21], "Hf167–H261": [2.14, 2.52, 2.95, 3.22, 3.2, 3.18, 3.18], "Hf176–H261": [2.92, 2.35, 2.24, 2.56, 2.75, 2.77, 2.77]}}}, "hydrogen's_vibrations_in_r²SCAN": {"moving_atoms_with_all_others_held": ["H261"], "harmonic_modes_per_cm": {"start": [747, 1063, 1277], "top": ["1466i", 848, 1169], "end": [618, 935, 3561]}, "zero_point_energy_to_add_eV": {"barrier": {"H": -0.066, "D": -0.047}, "reverse_barrier": {"H": -0.192, "D": -0.136}, "reaction_energy": {"H": 0.126, "D": 0.089}}}, "rates": {"about": "Estimates as (kT/h) exp(−barrier/kT), with any zero-point term above, and with no entropy or tunnelling. They are for atoms that already lie as at that end, so the supply of a reactant isn't in them. A barrier under 0.15 eV has none, nor has a path with no top between its ends, or an end that is held or that lies over a dip. The isotope ratio is from the harmonic partition functions of the modes above. An error of 0.1 eV is a factor of 18 at 125 °C, and of 6 at 400 °C.", "forward at 125 °C": {"log10_per_second": {"HSE06": -19.4, "HISS": -22.1, "r²SCAN": -18.8}, "spread_in_decades": 3.3, "rate_over_that_with_D_for_every_moving_H": 1.9}, "forward at 400 °C": {"log10_per_second": {"HSE06": -6.0, "HISS": -7.5, "r²SCAN": -5.6}, "spread_in_decades": 1.9, "rate_over_that_with_D_for_every_moving_H": 1.6}}, "electrons_in_HSE06": {"gap of amorphous InGa₃Zn₂O₈, eV": 2.86, "start": {"iao_charges": {"H261": -0.33, "Hf164": 1.54, "Hf167": 1.5, "Hf176": 1.55, "O131": -0.78}, "localised orbitals over the valence edge of amorphous InGa₃Zn₂O₈": [{"eV": 0.35, "spin": "both", "filling": 1.0, "largest_shares": {"H261": 0.39, "O201": 0.08, "O254": 0.06}}]}, "top": {"iao_charges": {"H261": 0.12, "Hf164": 1.38, "Hf167": 1.39, "Hf176": 1.42, "O131": -0.79}, "localised orbitals over the valence edge of amorphous InGa₃Zn₂O₈": [{"eV": 3.39, "spin": "both", "filling": 1.0, "largest_shares": {"H261": 0.3, "Hf164": 0.15, "O131": 0.11, "Hf167": 0.09}}]}, "end": {"iao_charges": {"H261": 0.38, "Hf164": 1.58, "Hf167": 1.52, "Hf176": 1.55, "O131": -0.78}}}, "ends_in_HSE06": {"start": [{"atom": "H261", "bonds_angstrom": {"Hf164": 2.029, "Hf167": 2.145}, "bond_angles_degrees": [115.2]}, {"atom": "Hf164", "bonds_angstrom": {"H261": 2.029, "O248": 2.055, "O88": 2.058, "O198": 2.121, "O117": 2.19, "O201": 2.329, "O73": 2.389}}, {"atom": "Hf167", "bonds_angstrom": {"O254": 2.044, "O92": 2.048, "O201": 2.079, "O139": 2.094, "H261": 2.145, "O243": 2.183, "O246": 2.417}}, {"atom": "Hf176", "bonds_angstrom": {"O208": 2.074, "O131": 2.074, "O254": 2.078, "O138": 2.087, "O126": 2.092, "O216": 2.141}}, {"atom": "O131", "bonds_angstrom": {"Hf176": 2.074, "Hf159": 2.079, "Hf165": 2.234}, "bond_angles_degrees": [96.3, 105.1, 153.3]}], "end": [{"atom": "H261", "bonds_angstrom": {"O131": 0.966}}, {"atom": "Hf164", "bonds_angstrom": {"O248": 2.023, "O88": 2.05, "O117": 2.122, "O73": 2.147, "O198": 2.189, "O201": 2.202}}, {"atom": "Hf167", "bonds_angstrom": {"O254": 2.031, "O139": 2.034, "O92": 2.069, "O201": 2.087, "O243": 2.103, "O246": 2.276}}, {"atom": "Hf176", "bonds_angstrom": {"O216": 2.036, "O208": 2.052, "O254": 2.055, "O138": 2.064, "O126": 2.072, "O131": 2.261}}, {"atom": "O131", "bonds_angstrom": {"H261": 0.966, "Hf176": 2.261, "Hf165": 2.37, "Hf159": 2.396}, "bond_angles_degrees": [93.3, 94.0, 99.8, 107.3, 111.4, 146.5]}]}, "near_atoms_in_HSE06_angstrom": {"start": {"H261": [1.38, -0.98, -0.06], "O131": [-1.12, 0.68, 0.57], "Hf176": [-0.36, -0.33, 2.22], "O198": [0.51, 1.43, -1.59], "Hf164": [2.08, 0.01, -1.68], "O254": [-0.44, -2.17, 1.25], "O201": [0.58, -1.69, -2.19], "Hf159": [-1.25, 2.31, -0.7], "Hf167": [0.42, -2.85, -0.47], "O187": [-2.74, -0.89, -1.14], "O208": [0.32, 1.51, 2.88], "Hf165": [-3.2, -0.1, 0.75], "O126": [1.64, -0.75, 2.68], "O138": [-2.4, -0.18, 2.62], "O248": [3.32, 1.11, -0.47], "O140": [-3.27, 1.8, -0.16], "O88": [3.55, -1.42, -1.53], "O92": [2.01, -3.58, 0.59], "O217": [-1.67, 3.69, 0.93], "O202": [3.88, -1.2, 1.08], "O216": [-0.76, -1.76, 3.76], "Hf166": [2.63, -2.44, 2.14], "O64": [0.01, 3.96, -1.22], "O94": [0.83, 0.24, 5.26], "O86": [-1.85, 0.65, 5.21], "Hf173": [-0.37, -4.77, -3.07], "O98": [-0.45, 0.01, 7.48], "O109": [-4.38, 5.15, -4.08], "O213": [2.79, 4.9, -6.94], "Zn49": [0.78, -1.17, 8.92], "Zn60": [5.42, 4.66, -5.69], "O215": [1.63, -2.17, 11.87]}, "top, those over 0.1 Å from the start": {"H261": [0.0, 0.0, 0.0], "O131": [-0.98, 0.61, 0.39], "Hf176": [-0.23, -0.41, 2.16], "Hf164": [2.0, 0.02, -1.57], "O254": [-0.58, -2.25, 1.27], "Hf159": [-1.27, 2.42, -0.78], "O126": [1.7, -0.82, 2.77], "O138": [-2.28, -0.1, 2.53], "O64": [-0.01, 4.05, -1.32]}, "end, those over 0.1 Å from the start": {"H261": [-0.66, 0.06, -0.33], "O131": [-1.0, 0.56, 0.42], "Hf176": [-0.34, -0.36, 2.38], "O198": [0.5, 1.58, -1.55], "Hf164": [2.16, 0.2, -1.84], "O254": [-0.28, -2.06, 1.23], "O201": [0.7, -1.45, -1.88], "Hf159": [-1.33, 2.57, -0.83], "Hf167": [0.36, -2.95, -0.48], "O138": [-2.39, -0.13, 2.53], "O140": [-3.2, 1.84, -0.05], "O88": [3.54, -1.3, -1.57], "O217": [-1.53, 3.77, 0.88], "O202": [3.75, -1.16, 1.02], "O64": [-0.13, 4.15, -1.55], "O86": [-1.79, 0.66, 5.07], "Hf173": [-0.42, -4.91, -3.01], "O98": [-0.53, 0.11, 7.36], "O109": [-4.44, 5.25, -4.0], "O213": [3.04, 4.85, -6.87], "Zn49": [1.06, -1.37, 9.53], "Zn60": [5.0, 4.71, -5.94], "O215": [1.6, -2.05, 11.59]}}, "run_times": ["r²SCAN relaxation in our DFT code (260 atoms): 227 s on 16 vCPUs (AMD EPYC).", "r²SCAN single point with a search for lower states in our DFT code, 5 runs (260 atoms): 201 to 1,277 s each on 32 vCPUs (AMD EPYC, Intel Xeon).", "sketches of the reaction's routes from a model of springs: 5 s on 2 vCPUs (AMD EPYC).", "searches for saddles and their ends with a learned potential, and not DFT (260 atoms): 42 s on one shared H100.", "r²SCAN single point in our DFT code, 4 runs (260 atoms): 100 to 144 s each on 16 vCPUs (AMD EPYC).", "r²SCAN relaxation of a reaction's end in our DFT code, 4 runs (260 atoms): 192 to 656 s each on 16 vCPUs (AMD EPYC).", "r²SCAN elastic band in our DFT code (260 atoms): 1,907 s on 32 vCPUs (AMD EPYC).", "HSE06 relaxation in our DFT code (260 atoms): 405 s on 32 vCPUs (AMD EPYC).", "HSE06 single point with a search for lower states in our DFT code (260 atoms): 1,134 s on 32 vCPUs (AMD EPYC).", "HSE06 relaxation of a reaction's end in our DFT code, 2 runs (260 atoms): 23 to 24 s each on one H200.", "HSE06 elastic band in our DFT code (260 atoms): 488 s on one H200.", "HSE06 single point with a search for lower states in our DFT code (260 atoms): 65 s on one H100.", "HSE06 single point with a search for lower states in our DFT code, 3 runs (260 atoms): 68 to 82 s each on one H200.", "HISS single point with a search for lower states in our DFT code, 4 runs (260 atoms): 82 to 135 s each on one H200.", "HISS single point with a search for lower states in our DFT code (260 atoms): 1,857 s on 32 vCPUs (Intel Xeon).", "r²SCAN displacements of hydrogen in our DFT code, 3 runs (260 atoms): 340 to 597 s each on 16 vCPUs (AMD EPYC, Intel Xeon)."]}